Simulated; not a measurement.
{"formula": "CaMg2", "space_group": "P6_3/mmc", "property": "relaxed structure and ground state", "method": {"name": "BEEF-vdW", "program": "VASP 6.6.1", "in_general": "The crystal is relaxed with density functional theory in VASP, a plane-wave PAW code, using BEEF-vdW, a nonlocal van der Waals functional that was trained on molecules, solids and surfaces, with spin. DFT starts from a learned potential's guess (PET-MAD or PET-OMat) where that lies near the starting structure, and from the starting structure too where the guess goes far. A few collinear magnetic orders are tried wherever a moment survives, and the relaxation keeps the starting symmetry unless such an order lowers it. All this is at 0 K, for perfectly ordered crystals, without zero-point energy, spin–orbit coupling or a Hubbard U. VASP gives the energies, forces and stresses, and our own optimiser moves the atoms and the cell, with the stress corrected for the finite cutoff."}, "structure": {"cell": {"a": 6.274, "c": 10.07}, "sites": [["Ca", "4f", "1/3", "2/3", 0.0621], ["Mg", "2a", 0, 0, 0], ["Mg", "6h", 0.831, 0.662, 0.25]], "relaxed_in": "BEEF-vdW", "starting_structure": "a measured one from the Crystallography Open Database", "before_relaxation": {"space_group": "P6_3/mmc", "cell": {"a": 6.261, "c": 10.157}, "sites": [["Ca", "4f", "1/3", "2/3", 0.0619], ["Mg", "2a", 0, 0, 0], ["Mg", "6h", 0.8313, 0.6626, 0.25]]}}, "values": {"volume_Å3_per_atom": 28.61, "density_g_per_cm3": 1.72, "formation_energy_eV_per_atom": -0.128, "band_gap_eV": 0.0, "magnetic_order": "none"}, "measured": ["Measured at an unlisted temperature: a = 6.261 Å and c = 10.157 Å (Amerioun et al., Inorganic Chemistry, 2003; COD 4313238). The relaxed volume is 0.4% smaller. In the measured cell, the relaxed fractional coordinates put every atom within 0.01 Å of its measured place."], "notes_on_the_results": {"notes": ["Relaxed CaMg₂: space group P6_3/mmc, 12 atoms in the primitive cell, 28.61 Å³ per atom, 1.72 g/cm³", "Neighbours: Ca has 12 Mg (3 at 3.61, 6 at 3.66 and 3 at 3.68 Å) and 4 Ca (1 at 3.79 and 3 at 3.83 Å). Mg1 has 6 Mg at 3.12 Å and 6 Ca at 3.68 Å [icosahedron]. Mg2 has 6 Mg (2 at 3.09, 2 at 3.12 and 2 at 3.18 Å) and 6 Ca (2 at 3.61 and 4 at 3.66 Å) [icosahedron].", "Formation energy: −0.128 eV per atom, from fcc Ca (space group Fm-3m) and hcp Mg (space group P6_3/mmc).", "Magnetism: no moments survive from a start with parallel spins.", "Band gap (BEEF-vdW): none, so it is a metal. The density of states at the Fermi level, averaged over about 0.1 eV, is 0.59 per eV per atom."]}, "run_times": {"this_calculation": ["VASP, BEEF-vdW single point, 2 runs (12 atoms): 93 s (18 k-points, spin-polarised, light settings) and 3.0 min (196 k-points) on 16 vCPUs (AMD EPYC).", "The learned potential PET-OMat, finite-difference Hessian to precondition DFT's relaxation, 2 runs (12 atoms): 10 to 11 s each on 4 vCPUs (AMD EPYC).", "VASP, BEEF-vdW relaxation, 2 runs (12 atoms, 4 steps): 4.4 min (75 k-points) and 5.8 min (196 k-points) on 16 vCPUs (AMD EPYC).", "VASP, BEEF-vdW single point with band energies (12 atoms, 196 k-points, bands at 60 k-points): 3.6 min on 16 vCPUs (Intel Xeon).", "Together these used 4.9 vCPU-hours."]}}